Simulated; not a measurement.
{"formula": "CaYCu4", "space_group": "Immm", "property": "orbital make-up of the electronic states", "method": {"name": "r²SCAN, with Löwdin's projections of the states", "program": "our DFT code", "known_error": "In our tests on 61 crystals, our DFT code and VASP agreed within 0.05 eV on a centre and 1 point on a share nine times in ten, but another choice of orbitals often changes a share by 10 to 60% of itself, and typically moves a centre by 0.1 eV, or by 0.3 for an early metal's d and 0.7 for a metal's p."}, "notes": ["Our DFT code projects the states on free atoms' orbitals, made orthogonal by Löwdin's method, and our own script averages over energy, so counts and shares are approximate.", "A shell's centre is the mean energy of the middle 80% of its filled states, over all its element's atoms, and its marks are the means around their 10% and 90% points. Its count includes its share of the bonds, so a formally empty shell has one too.", "Energies are from the Fermi level, and states are counted down to −12 eV, or −17 for Y 4d. A shell may have gaps between its marks, so its centre is a mean and needn't be a level. Weight in a distant band can pull a mark far out, and the centre too.", "Densities of states are of both spins, and are converged to about 5%, except beside narrow peaks and in dips. Those at the Fermi level are averaged over about 0.1 eV, so beside a steep edge they take in its tail.", "The empty d shell of Ca is projected on for the shares, and not for the counts.", "The d shells of Ca and Y are wide enough to take in part of the neighbours' states, so their weight in the filled states and at the Fermi level can be too high."], "caution": "Some of these results are doubtful; see the notes after them.", "structure": {"cell": {"a": 4.165, "b": 7.206, "c": 7.499}, "sites": [["Ca", "2a", 0, 0, 0], ["Y", "2c", 0.5, 0.5, 0], ["Cu", "8l", 0, 0.333, 0.2411]], "relaxed_in": "r²SCAN", "starting_structure": "a calculated one from the Alexandria database"}, "values": {"filled_shells": {"Y 4d": {"electrons_per_atom": 2.2, "centre_eV": -2.36, "lower_mark_eV": -4.6, "upper_mark_eV": -0.2}, "Cu 3d": {"electrons_per_atom": 9.8, "centre_eV": -3.16, "lower_mark_eV": -3.9, "upper_mark_eV": -2.3}}, "states_at_the_fermi_level_per_eV_per_atom": 0.58, "mean_states_per_eV_per_atom_in_ranges_from_the_fermi_level": {"−1.5 to 0 eV": 0.38, "−0.3 to 0 eV": 0.49, "0 to 0.3 eV": 0.62, "0 to 1.5 eV": 0.67}, "shares_at_the_fermi_level_percent": {"Y 4d": 32, "Ca 3d": 13, "Cu 3d": 9, "the rest": 46}, "states_at_the_fermi_level_per_eV_per_atom_of_its_element": {"Ca 3d": 0.44, "Y 4d": 1.12, "Cu 3d": 0.075}}, "ground_state": {"method": "r²SCAN", "program": "our DFT code", "energy_above_hull_meV_per_atom": 38, "magnetic_order": "none"}, "notes_on_the_results": {"notes": ["Within 1.5 eV of the Fermi level the density of states, per eV and atom and averaged over about 0.1 eV, is highest (0.76) at +1.40 eV. Within 1.5 eV of the Fermi level it is lowest (0.30) at −0.65 eV.", "The rest of the states lies in shells that aren't named, such as most elements' outer s, or in no orbital, as between the atoms. At the Fermi level it is so large that the named shells are a poor description. Most metals' empty p shells aren't projected on, so their neighbours' counts and shares take in part of that weight."]}, "run_times": {"this_property": ["Our DFT code, r²SCAN single point with density of states, 2 runs (6 atoms, 10×10×10 k-mesh, 18×18×18 k-mesh for the density of states): 21 to 35 s each on 16 vCPUs.", "Of these, the runs added for the analysis of the shells (methods run: r²SCAN) used 5.6 vCPU-minutes.", "Of these, the runs added for the analysis of the Fermi level (methods run: r²SCAN) used 9.3 vCPU-minutes.", "A calculation may also rest on runs that weren't added for it."]}}